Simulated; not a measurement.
{"material": "amorphous SiO₂/largely crystalline HfO₂ with an oxide layer of 50% Al and 50% Dy", "family": "dipole layers between amorphous silica and largely crystalline hafnia", "design": {"dopant": "Al", "codopant": "Dy", "share": 50}, "added_cations_1e14_per_cm2": {"Al": 3.63, "Dy": 3.63}, "method": "Learned potentials made this structure. NEP89 quenched the two films, and PET-MAD relaxed them, and then, with every mass set to 25 u, melted the middle of the stack at 5000 K, held it at 3200 K for 4.5 ps, cooled it to 1400 K in 9 ps and then to 100 K, and relaxed it. r²SCAN in our DFT code at 500 eV (PAW, Γ point, dipole correction) then relaxed it for up to 12 steps, towards 0.12 eV/Å. Atoms tagged 0 stayed where the potentials put them, and those tagged 2 moved as one body. The undoped stacks' and crystalline oxides' values were calculated beforehand in our DFT code, with the same PAW files. A threshold shift is the vacuum step of a blank, which is the same stack with a layer of HfO₂, less this stack's. The learned potential is poor for open 4f shells, so it melted Y in place of Dy, and only the DFT relaxation tells the two apart. There Dy is trivalent, with its 4f electrons held in the core, so their levels are left out of the gap.", "check_against_measurements": "This method missed its check: for six elements, differences between mean shifts were 0.32 V off, where 0.25 was allowed and predicting no change gives 0.44. That supports a large change's direction, and not its size. The other quantities are unchecked. Measured with Al alone, in other stacks: +40 mV for each 10¹⁴/cm² (Suarez-Segovia et al., IEEE Electron Device Letters), and +0.12 V for 0.56 nm of its oxide (Zheng et al., IEEE Transactions on Electron Devices, 2022). Measured with Dy alone, in other stacks: about −0.25 V from a 1 nm cap, of which an unknown share reached the interface (Van Elshocht et al., Journal of Vacuum Science and Technology B 27, 209, 2009).", "limits": "There is no silicon channel, gate metal or fixed charge, and the layer was put at the interface by hand. The potentials have no explicit long-range electrostatics. PET-MAD's energies favour large dipoles more than r²SCAN's do, so it probably exaggerates differences between layers. The slab's free faces can set its gap. The melt's height is fixed by an assumed volume for each oxide, which the added thickness mostly repeats.", "note": "This is one small glass. Its step scatters from glass to glass by 0.6 to 1.2 V, depending on the layer, so only the mean of many is a prediction. A state's shares are as our DFT code divides it among the atoms, and another division would give other shares.", "caution": "Some of these results are doubtful; see the notes after them.", "zero_of_the_shifts": "The blank only adds HfO₂ to HfO₂, which should shift nothing, yet its vacuum step lies 0.26 ± 0.05 V from that of the stack with no layer, for an unknown cause. So the zero of these shifts is unsure by about that much, and those from the blank were mostly more negative than the measured ones. This layer's mean shift is negative from the blank and positive from the stack with no layer, so the calculation doesn't show which way it moves a threshold.", "threshold_shift_of_all_cells_V": {"mean": -0.203, "standard_error": 0.077, "cells": 127, "mean_from_the_stack_with_no_layer": 0.067}, "r2SCAN": {"vacuum_step_hafnia_less_silica_eV": -1.741, "slab_gap_eV": 4.066, "highest_filled_state_shares": {"O": 0.95, "Si": 0.03, "Hf": 0.0, "Dy": 0.01, "Al": 0.0}, "lowest_empty_state_shares": {"O": 0.39, "Si": 0.0, "Hf": 0.61, "Dy": 0.0, "Al": 0.0}, "threshold_shift_V": 0.318, "largest_force_left_eV_per_angstrom": 2.78, "dopants": {"Al": {"effective_coordination_number": 4.54, "oxygen_bond_angstrom": 1.819, "share_of_its_oxygens_on_Si": 0.28, "share_of_its_oxygens_on_Hf": 0.72}, "Dy": {"effective_coordination_number": 5.07, "oxygen_bond_angstrom": 2.256, "share_of_its_oxygens_on_Si": 0.39, "share_of_its_oxygens_on_Hf": 0.67}}, "Si_O_Si_bridges": 43, "oxygens_on_one_Si": 10, "O_O_bonds": 0}, "structure_from_the_learned_potentials": {"cell_angstrom": [10.5, 10.5, 29.0], "elements": "O O Si O O O O O O Si Si O Si Si Si O O O Si O O O Si O O O Si Si O O Si O O O Si O Si O O Si O O O O O Si O Si O Si Si O O Si Si Si O O O O O Si O O O O Si Si O O O O Hf Hf O Hf O O Hf O Hf O O Hf Hf O Hf O Hf O O O O O O Hf O O O O O Hf O Hf O O Hf Hf O O Hf O O O O O O O O O Hf O O O O Hf O O Hf Hf Hf O O Hf O Hf Hf O O O O O Hf O O Dy O Al Al O O O Al O Dy Dy O O O Dy Al O O O", "tags": "10000100011111010100010000011110100100011101110110011100100100010010101011121212111122212122221111112211112121212221212212112212111122222222112211111111111111111111", "positions_angstrom": [[5.184, 4.489, 10.296], [2.27, 1.735, 8.543], [4.449, 5.534, 6.346], [8.019, 7.15, 5.353], [8.524, 3.012, 6.577], [0.586, 4.468, 10.6], [5.318, 6.712, 5.605], [0.569, 9.319, 8.793], [6.514, 10.289, 7.843], [2.883, 0.75, 9.766], [1.107, 7.606, 12.396], [5.791, 8.578, 9.823], [9.052, 2.451, 12.845], [1.99, 10.454, 12.467], [6.81, 8.898, 8.661], [8.65, 0.91, 13.104], [5.598, 1.404, 5.98], [8.328, 9.054, 9.284], [6.651, 0.181, 6.245], [6.735, 7.722, 7.551], [9.37, 0.597, 7.997], [3.453, 0.39, 13.063], [8.494, 4.187, 7.69], [1.124, 5.967, 8.468], [9.398, 8.479, 7.044], [2.342, 7.92, 7.322], [1.857, 1.486, 6.955], [9.559, 4.031, 10.304], [4.287, 0.971, 10.627], [3.887, 4.73, 12.639], [7.826, 5.913, 11.945], [7.057, 4.287, 8.39], [4.015, 5.251, 17.422], [2.818, 5.676, 6.252], [5.484, 4.293, 8.735], [8.941, 5.829, 13.114], [4.62, 2.615, 6.478], [8.17, 0.663, 5.808], [8.886, 5.684, 7.274], [5.863, 8.133, 11.369], [2.075, 8.858, 12.158], [7.322, 7.483, 11.725], [1.88, 10.378, 6.723], [2.49, 4.345, 14.807], [9.11, 2.813, 11.277], [1.337, 5.798, 10.07], [4.791, 5.529, 7.941], [3.0, 5.474, 13.811], [5.502, 9.496, 12.172], [1.972, 9.331, 7.957], [1.638, 6.504, 7.002], [8.539, 5.284, 10.599], [1.035, 0.169, 13.742], [4.276, 5.469, 11.209], [9.27, 1.555, 6.673], [6.573, 7.714, 5.931], [0.696, 7.034, 10.938], [0.367, 1.914, 6.396], [4.869, 4.063, 5.746], [5.782, 1.52, 12.878], [4.868, 2.918, 8.079], [9.285, 6.987, 6.392], [3.149, 9.836, 8.949], [6.537, 5.118, 12.444], [9.59, 3.572, 8.718], [6.321, 9.27, 5.458], [4.812, 0.493, 12.132], [9.541, 9.507, 8.3], [1.781, 0.676, 11.005], [3.066, 2.214, 6.158], [2.898, 5.657, 10.387], [0.346, 6.641, 6.0], [4.873, 4.697, 19.258], [8.385, 4.901, 19.401], [0.433, 3.142, 16.431], [3.146, 0.719, 22.11], [4.721, 2.787, 18.663], [8.396, 9.81, 21.631], [4.934, 9.732, 19.54], [6.644, 7.406, 23.644], [9.97, 1.728, 17.661], [10.251, 3.072, 13.712], [10.177, 5.779, 20.037], [6.502, 2.173, 17.492], [10.145, 5.966, 22.121], [3.142, 4.592, 23.595], [8.399, 3.302, 23.217], [4.155, 6.269, 14.661], [4.897, 8.553, 23.215], [6.558, 5.749, 20.005], [1.397, 7.082, 21.829], [4.894, 1.837, 21.824], [4.896, 7.085, 21.826], [3.144, 9.843, 23.578], [8.624, 7.85, 15.551], [8.209, 10.008, 19.502], [3.164, 1.982, 16.482], [4.073, 9.11, 15.956], [8.054, 0.734, 17.934], [0.199, 8.366, 18.665], [10.144, 7.405, 23.644], [3.146, 5.966, 22.121], [3.323, 0.591, 19.992], [1.177, 4.376, 19.615], [5.976, 7.254, 16.625], [10.142, 0.391, 19.711], [6.645, 5.969, 22.118], [2.332, 3.772, 16.691], [10.15, 2.152, 23.638], [6.703, 8.864, 18.768], [8.396, 8.556, 23.216], [6.928, 3.878, 18.4], [8.401, 4.561, 21.638], [1.4, 1.836, 21.819], [1.391, 9.808, 21.631], [9.825, 3.366, 19.105], [6.648, 9.848, 23.587], [3.365, 8.555, 19.145], [4.901, 9.809, 21.632], [10.15, 4.594, 23.595], [1.583, 9.574, 19.415], [3.146, 2.149, 23.644], [3.096, 5.336, 20.01], [8.5, 2.677, 16.603], [4.891, 4.558, 21.638], [4.895, 3.302, 23.219], [6.648, 0.562, 20.094], [6.646, 4.595, 23.589], [3.847, 7.147, 16.434], [9.339, 3.945, 15.272], [0.242, 6.871, 17.328], [1.302, 5.321, 17.847], [8.394, 7.085, 21.827], [10.148, 0.717, 22.111], [6.646, 2.155, 23.64], [1.396, 8.552, 23.216], [6.646, 0.72, 22.112], [3.148, 7.402, 23.647], [10.145, 9.846, 23.586], [8.397, 1.836, 21.824], [1.999, 0.262, 17.919], [2.076, 2.868, 18.665], [1.398, 3.301, 23.217], [1.396, 4.557, 21.636], [7.541, 5.157, 15.461], [6.151, 9.443, 16.53], [7.798, 3.064, 13.813], [6.945, 1.441, 14.195], [9.519, 6.857, 14.352], [8.682, 6.202, 17.821], [10.459, 0.309, 16.271], [1.86, 7.595, 16.388], [7.596, 6.591, 16.46], [1.868, 6.418, 13.198], [5.907, 4.328, 14.262], [9.464, 9.987, 14.552], [5.066, 0.441, 17.875], [7.317, 10.49, 15.101], [10.4, 8.081, 13.419], [2.29, 0.076, 15.751], [3.352, 1.552, 18.357], [10.275, 5.78, 15.519], [4.745, 6.979, 11.552], [6.013, 2.377, 15.57]]}, "structure_after_r2SCAN": {"cell_angstrom": [10.5, 10.5, 29.0], "elements": "O O Si O O O O O O Si Si O Si Si Si O O O Si O O O Si O O O Si Si O O Si O O O Si O Si O O Si O O O O O Si O Si O Si Si O O Si Si Si O O O O O Si O O O O Si Si O O O O Hf Hf O Hf O O Hf O Hf O O Hf Hf O Hf O Hf O O O O O O Hf O O O O O Hf O Hf O O Hf Hf O O Hf O O O O O O O O O Hf O O O O Hf O O Hf Hf Hf O O Hf O Hf Hf O O O O O Hf O O Dy O Al Al O O O Al O Dy Dy O O O Dy Al O O O", "tags": "10000100011111010100010000011110100100011101110110011100100100010010101011121212111122212122221111112211112121212221212212112212111122222222112211111111111111111111", "positions_angstrom": [[5.24, 4.512, 10.3], [2.27, 1.735, 8.543], [4.449, 5.534, 6.346], [8.019, 7.15, 5.353], [8.524, 3.012, 6.577], [0.575, 4.439, 10.595], [5.318, 6.712, 5.605], [0.569, 9.319, 8.793], [6.514, 10.289, 7.843], [2.912, 0.75, 9.727], [1.075, 7.511, 12.402], [5.805, 8.573, 9.831], [9.085, 2.366, 12.72], [1.959, 10.365, 12.309], [6.81, 8.898, 8.661], [8.594, 0.847, 13.022], [5.598, 1.404, 5.98], [8.328, 9.056, 9.282], [6.651, 0.181, 6.245], [6.735, 7.722, 7.551], [9.37, 0.597, 7.997], [3.426, 0.231, 12.978], [8.494, 4.187, 7.69], [1.124, 5.967, 8.468], [9.398, 8.479, 7.044], [2.342, 7.92, 7.322], [1.857, 1.486, 6.955], [9.552, 3.975, 10.305], [4.304, 0.92, 10.605], [3.869, 4.682, 12.526], [7.829, 5.848, 12.044], [7.057, 4.287, 8.39], [4.522, 4.462, 16.962], [2.818, 5.676, 6.252], [5.484, 4.293, 8.735], [9.061, 5.775, 13.109], [4.62, 2.615, 6.478], [8.17, 0.663, 5.808], [8.886, 5.684, 7.274], [5.905, 8.068, 11.357], [2.052, 8.754, 12.098], [7.367, 7.433, 11.716], [1.88, 10.378, 6.723], [2.364, 3.951, 14.414], [9.151, 2.65, 11.139], [1.32, 5.77, 10.063], [4.791, 5.529, 7.941], [2.938, 5.264, 13.718], [5.535, 9.408, 12.207], [1.972, 9.331, 7.957], [1.638, 6.504, 7.002], [8.463, 5.144, 10.689], [0.959, 0.12, 13.516], [4.262, 5.464, 11.171], [9.27, 1.555, 6.673], [6.573, 7.714, 5.931], [0.628, 6.975, 10.941], [0.367, 1.914, 6.396], [4.869, 4.063, 5.746], [5.783, 1.411, 12.827], [4.868, 2.918, 8.079], [9.285, 6.987, 6.392], [3.149, 9.836, 8.949], [6.516, 5.227, 12.717], [9.59, 3.572, 8.718], [6.321, 9.27, 5.458], [4.822, 0.403, 12.093], [9.541, 9.507, 8.3], [1.774, 0.638, 10.904], [3.066, 2.214, 6.158], [2.894, 5.67, 10.33], [0.346, 6.641, 6.0], [5.382, 4.028, 18.801], [8.774, 4.293, 19.02], [0.744, 2.923, 16.2], [3.657, 0.14, 21.578], [5.173, 2.119, 18.268], [8.907, 9.232, 21.1], [5.579, 9.22, 19.006], [7.155, 6.827, 23.113], [10.417, 1.414, 17.394], [10.379, 2.912, 13.501], [10.748, 5.376, 19.39], [6.946, 1.541, 17.044], [10.656, 5.388, 21.59], [3.653, 4.013, 23.063], [8.91, 2.723, 22.686], [3.931, 5.941, 14.802], [5.408, 7.974, 22.684], [6.991, 5.222, 19.516], [1.908, 6.504, 21.297], [5.405, 1.258, 21.293], [5.407, 6.506, 21.295], [3.654, 9.264, 23.046], [8.4, 7.737, 15.42], [8.915, 9.354, 18.933], [3.496, 1.476, 15.99], [4.1, 8.553, 15.598], [8.684, 0.403, 17.703], [-0.021, 8.03, 18.673], [10.655, 6.826, 23.112], [3.657, 5.387, 21.59], [3.786, -0.093, 19.452], [1.76, 3.884, 19.086], [5.951, 6.73, 16.463], [10.792, -0.03, 19.269], [7.156, 5.39, 21.587], [2.776, 3.316, 16.22], [10.66, 1.573, 23.106], [7.296, 8.402, 17.976], [8.907, 7.977, 22.684], [7.398, 3.142, 18.218], [8.912, 3.982, 21.107], [1.911, 1.257, 21.288], [1.902, 9.229, 21.099], [10.343, 2.926, 18.822], [7.159, 9.269, 23.056], [4.058, 7.883, 18.448], [5.412, 9.23, 21.1], [10.661, 4.016, 23.064], [1.979, 8.979, 18.755], [3.657, 1.57, 23.113], [3.629, 4.822, 19.505], [8.876, 2.325, 16.235], [5.402, 3.98, 21.107], [5.406, 2.723, 22.688], [7.116, -0.124, 19.598], [7.157, 4.016, 23.058], [3.86, 6.866, 16.715], [9.637, 3.789, 15.117], [0.396, 6.356, 17.538], [1.955, 4.991, 17.395], [8.905, 6.506, 21.295], [10.659, 0.138, 21.58], [7.157, 1.576, 23.109], [1.907, 7.973, 22.684], [7.157, 0.141, 21.581], [3.659, 6.824, 23.116], [10.656, 9.267, 23.055], [8.908, 1.257, 21.293], [2.443, -0.209, 17.471], [2.509, 2.311, 18.199], [1.909, 2.722, 22.686], [1.907, 3.978, 21.104], [7.89, 5.02, 15.534], [6.254, 8.902, 15.826], [7.915, 3.098, 13.66], [7.02, 1.528, 14.047], [9.526, 6.772, 14.414], [8.88, 5.893, 17.754], [10.852, -0.053, 16.026], [1.928, 7.757, 17.202], [7.704, 6.44, 16.572], [1.842, 6.33, 13.197], [5.984, 4.524, 14.657], [9.523, 9.976, 14.438], [5.482, -0.122, 17.305], [7.384, 10.697, 15.234], [10.422, 8.023, 13.484], [2.483, -0.331, 15.306], [3.794, 0.99, 17.866], [10.469, 5.789, 15.553], [4.754, 6.959, 11.521], [6.18, 2.434, 15.416]]}, "notes_on_the_results": {"known_limit": "Where our DFT code holds a lanthanide's 4f shell in the core, it uses pslibrary's PAW files with an added f projector. That projector was set by agreement with VASP, so a repeat in VASP isn't wholly independent. "}, "run_times": ["melt and quench of 2 cells with the learned potential PET-MAD, 64 runs (164 atoms): 2,225 to 6,183 s each on 4 vCPUs (AMD EPYC, Intel Xeon).", "r²SCAN relaxation in our DFT code, 128 runs (164 atoms): 113 to 864 s each on 16 vCPUs (AMD EPYC, Intel Xeon).", "HSE06 single point in our DFT code, 4 runs (164 atoms): 510 to 821 s each on 16 vCPUs (AMD EPYC, Intel Xeon)."]}